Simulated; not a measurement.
{"formula": "BaSrMgAsP", "space_group": "Cmc2_1", "property": "infrared spectrum", "method": {"name": "r²SCAN+rVV10, from the harmonic vibrations at Γ and the Born charges, with the response to a field in r²SCAN", "program": "dft", "known_error": "In our tests of r²SCAN on 200 measured infrared and Raman lines of 41 crystals, half of the frequencies were within 1.6% and nine in ten within 7%, soft ones worst, but no intensity was compared with a measurement."}, "notes": ["By symmetry, the optical modes are 5A2, seen in Raman spectra alone; and 9A1 + 4B1 + 9B2, seen in both Raman and infrared spectra.", "Only a few kinds of bond are examined in naming a mode's motion, so it may also stretch others.", "The lines are at their harmonic, transverse frequencies. Stability away from Γ wasn't calculated. Intensities are areas, averaged over directions and for a mole of the formula as it's written. A relative one has the largest as 100, and is null where symmetry forbids the line. Brackets give the direction of the field that is absorbed. Only the main shares of the kinetic energy are given.", "The remaining notes are on the crystal's structure and ground state.", "The gap in r²SCAN+rVV10 is typically 20 to 30% too narrow, by our tests."], "structure": {"cell": {"a": 4.484, "b": 17.455, "c": 7.426}, "sites": [["Ba", "4a", 0, 0.1996, 0], ["Sr", "4a", 0, 0.0311, 0.3045], ["Mg", "4a", 0, 0.409, 0.155], ["As", "4a", 0, 0.1649, 0.5683], ["P", "4a", 0, 0.4462, 0.5091]], "relaxed_in": "r²SCAN+rVV10", "starting_structure": "a calculated one from the Open Quantum Materials Database"}, "values": {"infrared_active_lines": 22, "strongest_line_cm-1": 204, "its_intensity_km_per_mol": 363, "total_intensity_km_per_mol": 2028, "highest_polar_longitudinal_frequency_cm-1": 315, "lines": [{"frequency_cm-1": 63, "symmetry": "A2", "relative_intensity": null, "raman_active": true, "kinetic_energy": "Ba 94%"}, {"frequency_cm-1": 70, "symmetry": "B1 (∥ a)", "relative_intensity": 4, "raman_active": true, "kinetic_energy": "Ba 55%, Sr 36%"}, {"frequency_cm-1": 74, "symmetry": "A1 (∥ c)", "relative_intensity": 4, "raman_active": true, "kinetic_energy": "Ba 73%"}, {"frequency_cm-1": 79, "symmetry": "B2 (∥ b)", "relative_intensity": 0, "raman_active": true, "kinetic_energy": "Ba 72%, As 18%"}, {"frequency_cm-1": 84, "symmetry": "A1 (∥ c)", "relative_intensity": 0, "raman_active": true, "kinetic_energy": "Ba 46%, Sr 34%, As 16%"}, {"frequency_cm-1": 96, "symmetry": "A1 (∥ c)", "relative_intensity": 0, "raman_active": true, "kinetic_energy": "Sr 71%"}, {"frequency_cm-1": 107, "symmetry": "B2 (∥ b)", "relative_intensity": 10, "raman_active": true, "kinetic_energy": "As 66%, Ba 17%"}, {"frequency_cm-1": 107, "symmetry": "A2", "relative_intensity": null, "raman_active": true, "kinetic_energy": "Sr 74%, As 20%"}, {"frequency_cm-1": 118, "symmetry": "B2 (∥ b)", "relative_intensity": 44, "raman_active": true, "kinetic_energy": "Ba 60%, Sr 18%"}, {"frequency_cm-1": 119, "symmetry": "A2", "relative_intensity": null, "raman_active": true, "kinetic_energy": "As 63%, Sr 25%"}, {"frequency_cm-1": 122, "symmetry": "A1 (∥ c)", "relative_intensity": 26, "raman_active": true, "kinetic_energy": "As 65%, Ba 24%"}, {"frequency_cm-1": 130, "symmetry": "B1 (∥ a)", "relative_intensity": 27, "raman_active": true, "kinetic_energy": "As 65%, Sr 22%"}, {"frequency_cm-1": 135, "symmetry": "B2 (∥ b)", "relative_intensity": 5, "raman_active": true, "kinetic_energy": "Sr 62%"}, {"frequency_cm-1": 154, "symmetry": "A1 (∥ c)", "relative_intensity": 16, "raman_active": true, "kinetic_energy": "As 57%, Sr 28%"}, {"frequency_cm-1": 165, "symmetry": "B2 (∥ b)", "relative_intensity": 23, "raman_active": true, "kinetic_energy": "As 51%, Sr 44%"}, {"frequency_cm-1": 170, "symmetry": "A1 (∥ c)", "relative_intensity": 2, "raman_active": true, "kinetic_energy": "Mg 60%, P 20%"}, {"frequency_cm-1": 199, "symmetry": "B2 (∥ b)", "relative_intensity": 13, "raman_active": true, "kinetic_energy": "P 48%, Mg 26%, Sr 17%"}, {"frequency_cm-1": 201, "symmetry": "A2", "relative_intensity": null, "raman_active": true, "kinetic_energy": "P 99%"}, {"frequency_cm-1": 204, "symmetry": "B1 (∥ a)", "relative_intensity": 100, "raman_active": true, "kinetic_energy": "P 83%, Sr 15%"}, {"frequency_cm-1": 210, "symmetry": "A1 (∥ c)", "relative_intensity": 41, "raman_active": true, "kinetic_energy": "P 75%"}, {"frequency_cm-1": 226, "symmetry": "A1 (∥ c)", "relative_intensity": 64, "raman_active": true, "kinetic_energy": "P 71%, Mg 25%", "motion": "stretches Mg–P"}, {"frequency_cm-1": 228, "symmetry": "B2 (∥ b)", "relative_intensity": 4, "raman_active": true, "kinetic_energy": "Mg 56%, P 21%"}, {"frequency_cm-1": 256, "symmetry": "B2 (∥ b)", "relative_intensity": 8, "raman_active": true, "kinetic_energy": "P 82%, Mg 15%"}, {"frequency_cm-1": 272, "symmetry": "B2 (∥ b)", "relative_intensity": 70, "raman_active": true, "kinetic_energy": "Mg 69%, P 29%", "motion": "stretches Mg–P"}, {"frequency_cm-1": 274, "symmetry": "A1 (∥ c)", "relative_intensity": 21, "raman_active": true, "kinetic_energy": "Mg 80%"}, {"frequency_cm-1": 282, "symmetry": "A2", "relative_intensity": null, "raman_active": true, "kinetic_energy": "Mg 88%", "motion": "stretches Mg–As"}, {"frequency_cm-1": 283, "symmetry": "B1 (∥ a)", "relative_intensity": 75, "raman_active": true, "kinetic_energy": "Mg 86%", "motion": "stretches Mg–As"}]}, "ground_state": {"method": "r²SCAN+rVV10", "program": "dft", "energy_above_hull_meV_per_atom": 3, "magnetic_order": "none"}, "notes_on_the_results": {"notes": ["The Born charges, as means over directions and each element's atoms, are 2.57 for Ba, 2.09 for Sr, 1.69 for Mg, −3.09 for As and −3.26 for P. A line's dipole needn't follow from the mean Born charges, since their principal values run from 2.01 to 3.29 for Ba."]}, "run_times": {"this_property": ["r²SCAN+rVV10 finite-difference Γ-point phonons with their ground state (10 atoms, 120 k-points): 3.0 min on 16 vCPUs (Intel Xeon).", "r²SCAN DFPT permittivity and Born charges with their ground state (10 atoms, 120 k-points, further k-points of its own for the field's response): 97 s on 16 vCPUs (Intel Xeon).", "Together these used 73 vCPU-minutes."]}}